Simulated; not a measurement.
{"formula": "Li3CuHf2Se6", "space_group": "C2/m", "property": "effective masses", "method": {"name": "r²SCAN without spin–orbit coupling or phonons, as the bare bands' conductivity masses, averaged over each edge's carriers at 300 K", "program": "The DFT code and BoltzTraP2 26.3.1"}, "notes": ["A carrier's mass is the harmonic mean over directions.", "The distance to the next band is the least at one k-point, among the states within 0.1 eV of the edge.", "Coordinates of k are in the reciprocal axes of the conventional cell.", "The remaining notes are on the crystal's structure and ground state.", "r²SCAN puts Cu's and Ag's filled d levels too high, so such a compound's gap is typically 0.6 to 1.1 eV too narrow, and can close."], "caution": "Some of these results are doubtful; see the notes after them.", "structure": {"cell": {"a": 6.618, "b": 11.451, "c": 6.754, "beta": 109.15}, "sites": [["Li", "2a", 0, 0, 0], ["Li", "4g", 0, 0.3315, 0], ["Cu", "2d", 0, 0.5, 0.5], ["Hf", "4h", 0, 0.1667, 0.5], ["Se", "4i", 0.2406, 0, 0.7421], ["Se", "8j", 0.2493, 0.3308, 0.7392]], "relaxed_in": "r²SCAN", "starting_structure": "a calculated one from the Alexandria database"}, "values": {"electron_mass_mₑ": 0.66, "electron_masses_by_direction_mₑ": {"along b": 0.37, "at 4° from [101]": 0.63, "at 3° from [10−1]": 3.3}, "electron_density_of_states_mass_mₑ": 0.97, "effective_density_of_conduction_states_at_300_K_per_cm3": 2.4e+19, "conduction_bottom_at": "zone-boundary point k = (0, 1, 0)", "distance_to_the_next_conduction_band_eV": 0.46, "hole_mass_mₑ": 0.62, "hole_masses_by_direction_mₑ": {"at 14° from the normal to the bc plane": 0.47, "along b": 0.57, "at 14° from c": 1.0}, "hole_density_of_states_mass_mₑ": 0.6, "effective_density_of_valence_states_at_300_K_per_cm3": 1.2e+19, "valence_top_at": "zone-boundary point k = (0, 1, 0)", "distance_to_the_next_valence_band_eV": 0.37}, "ground_state": {"method": "r²SCAN", "program": "dft", "energy_above_hull_meV_per_atom": 59, "magnetic_order": "none"}, "notes_on_the_results": {"notes": ["The gap of these bands, 0.68 eV, is well under HSE06's with spin–orbit coupling, 1.33, so their edges may be other states than the real ones, or have other shapes."], "on_the_method": {"known_error": "These bands' gap is far from HSE06's, which our tests don't cover, and a light band's mass can then be off by a factor of two or more."}}, "run_times": {"this_property": ["r²SCAN single point with band energies, 5 runs (12 atoms, 96 k-points): from 18 s to 49 s (both of those: bands at 320 k-points) on 16 vCPUs (Intel Xeon), summing to 2.5 min.", "BoltzTraP2, band interpolation and Boltzmann transport (12 atoms, 5 bands, 592 irreducible k-points): 5 s on 4 vCPUs (AMD EPYC).", "Together these used 40 vCPU-minutes."]}}